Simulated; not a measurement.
{"formula": "InBi", "space_group": "P4/nmm", "property": "plasma frequency and Fermi velocity", "method": {"name": "r²SCAN+rVV10", "program": "The DFT code and BoltzTraP2 26.3.1", "known_error": "In our tests on 28 metals, its plasma frequencies missed the measured ones by 13% in the median and were mostly too high, most of all in the magnets Fe and FeSn, at 1.7 and 2.6 times the measured."}, "notes": ["BoltzTraP2 interpolated the bands from 1045 irreducible k-points. The sums over the Fermi surface are at 300 K, without spin–orbit coupling. The plasma frequency is Drude's, unscreened. All electrons are taken to have one mean free path λ, which isn't calculated. Correlations that make electrons heavier are left out.", "The remaining notes are on the crystal's structure and ground state.", "A real form can lie above another if it is made at high pressure or temperature. DFT can also misrank two forms, as r²SCAN puts rutile above anatase, and hcp Co above bcc."], "caution": "The crystal's structure or ground state is in some doubt; see the notes after the results.", "values": {"plasma_frequency_eV": 3.52, "rms_fermi_velocity_1e5_m_per_s": 7.76, "resistivity_times_mean_free_path_1e-16_ohm_m2": 32.8, "lowest_plasma_frequency_eV": 2.87, "highest_plasma_frequency_eV": 3.8, "resistivity_times_mean_free_path_along_best_axis_1e-16_ohm_m2": 29.6, "resistivity_times_mean_free_path_along_worst_axis_1e-16_ohm_m2": 41.6}, "structure": {"origin_choice": 2, "cell": {"a": 4.863, "c": 5.157}, "sites": [["In", "2a", 0.75, 0.25, 0], ["Bi", "2c", 0.25, 0.25, 0.3667]], "relaxed_in": "r²SCAN+rVV10", "starting_structure": "a measured one from the Crystallography Open Database"}, "ground_state": {"method": "r²SCAN+rVV10", "program": "dft", "energy_above_hull_meV_per_atom": 12, "magnetic_order": "none"}, "notes_on_the_results": {"notes": ["The plasma frequency is 3.80 eV in the ab plane and 2.87 along c, with a root mean square of 3.52.", "The resistivity times λ is 29.6 × 10⁻¹⁶ Ω m² in the ab plane and 41.6 along c, with a harmonic mean of 32.8.", "The remaining notes are on the crystal's structure and ground state.", "Its cell's c ends 8% longer than in the measured structure from which it began, which is beyond the usual error.", "The crystal lies 12 meV per atom above another structure of this formula, one from the Materials Project in space group F-43m.", "Spin–orbit coupling takes the ground state's density of states at the Fermi level from 0.23 to 0.16 per eV per atom."]}, "run_times": {"this_property": ["r²SCAN+rVV10 single point with band energies, 2 runs (4 atoms, 360 k-points): 5 s (bands at 70 k-points) and 8 s (bands at 168 k-points) on 4 vCPUs (AMD EPYC).", "r²SCAN+rVV10 single point with band energies, 5 runs (4 atoms, 360 k-points): from 7 s (bands at 405 k-points) to 13 s (bands at 1,045 k-points) on 16 vCPUs, summing to 47 s.", "BoltzTraP2, band interpolation and Boltzmann transport, 4 runs (4 atoms): from 8 s (3 bands, 70 irreducible k-points) to 13 s (4 bands, 1,045 irreducible k-points) on 4 vCPUs (AMD EPYC), summing to 40 s.", "Together these used 16 vCPU-minutes."]}}